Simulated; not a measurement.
{"series": "Zr(CH3O)(MeCp)2(CH3)* → Zr(MeCp)2(CH3)* + CH3O* (MeCp is methylcyclopentadienyl, C6H7), on the clean faces of conductors", "what_changes": "the face", "about": "These values are gathered from the members' own records, and the series may have further members that aren't given here. A pair of members is compared in the methods that have both. The methods disagree on it if two put it in opposite orders, each by more than any stated margin, and it's otherwise too close to tell if one is within that margin. Signs are counted likewise. A percentage is null where the mean size is within the margin. Agreement between methods doesn't show that they're right.", "quantities": [{"quantity": "the reaction's energy, in eV", "methods_and_checks": ["Plane-wave PAW DFT. rev-vdW-DF2 made the structures and vibrations, from starts that learned potentials proposed, and r²SCAN+rVV10, optB88-vdW and RPBE are single points on those structures. optB88-vdW is close kin to rev-vdW-DF2, so their agreement shows little, and RPBE has no dispersion, so it binds large fragments too weakly. A star marks what is adsorbed. Each fragment is alone in its cell on a clean face, where a film that grows is crowded and rough. Energies are electronic, with no zero-point energy unless they say so. Against 9 binding energies of H, O and small molecules on Ru, Rh and Ir, derived from measurements, the mean absolute error was 0.33 eV (29% of the mean size) in rev-vdW-DF2, 0.49 (43%) in r²SCAN+rVV10, 0.33 (29%) in optB88-vdW and 0.29 (25%) in RPBE. In rev-vdW-DF2, all of them were too strong. RPBE's error is mostly that of NH₃ and two alkanes, which it binds too weakly or not at all. In rev-vdW-DF2, 7 differences between them of over 0.2 eV (0.61 on average) were 25% off, and 100% had the right sign. So rev-vdW-DF2 missed our pass mark (0.2 eV and 25%, with differences under 50% off and 85% right in sign). Trends between faces are barely tested. No measured case had a halogen, a precursor or a large ligand, or was on Mo or a compound. In all 26 whole reactions that were checked against tabulated enthalpies (of metal halides, carbonyls and RuO₄), all four methods put the way from the gaseous precursor to the film too far uphill, by a mean 1.6 to 1.9 eV a molecule (47% to 57% of the mean size). Their spread doesn't show this error, and how it's shared among the steps is unknown."], "members": [{"member": "D0₂₃-ZrAl₃(110)", "note": "Zr(CH3O)(MeCp)2(CH3)* is taken as it lands from the gas, with no full bond from its Zr to the slab. A form with one may be much lower, and may be the one in which it lands on another face.", "rev-vdW-DF2": -0.62, "r²SCAN+rVV10": -0.59, "optB88-vdW": -0.52, "RPBE": -0.53}, {"member": "ZrSi₂(021)", "note": "Zr(CH3O)(MeCp)2(CH3)* is taken as it lands from the gas, with no full bond from its Zr to the slab. A form with one may be much lower, and may be the one in which it lands on another face.", "rev-vdW-DF2": -0.59, "r²SCAN+rVV10": -0.62, "optB88-vdW": -0.47, "RPBE": 0.14}], "agreement": {"margin": 0.05, "all methods but RPBE": {"on_each_member's_sign": {"agree": 2, "disagree": 0}, "on_each_pair's_order": {"agree": 0, "disagree": 0, "too_close_to_tell": 1}}, "all methods": {"on_each_member's_sign": {"agree": 1, "disagree": 1}, "on_each_pair's_order": {"agree": 0, "disagree": 0, "too_close_to_tell": 1}}, "r²SCAN+rVV10 against rev-vdW-DF2": {"on_each_member's_sign": {"agree": 2, "disagree": 0}, "on_each_pair's_order": {"agree": 0, "disagree": 0, "too_close_to_tell": 1}, "mean_difference": 0.0, "mean_absolute_difference_as_percent_of_the_mean_size": 5.0, "mean_absolute_difference_in_changes_between_members_as_percent_of_their_mean_size": null}, "optB88-vdW against rev-vdW-DF2": {"on_each_member's_sign": {"agree": 2, "disagree": 0}, "on_each_pair's_order": {"agree": 0, "disagree": 0, "too_close_to_tell": 1}, "mean_difference": 0.11, "mean_absolute_difference_as_percent_of_the_mean_size": 18.2, "mean_absolute_difference_in_changes_between_members_as_percent_of_their_mean_size": null}, "RPBE against rev-vdW-DF2": {"on_each_member's_sign": {"agree": 1, "disagree": 1}, "on_each_pair's_order": {"agree": 0, "disagree": 0, "too_close_to_tell": 1}, "mean_difference": 0.41, "mean_absolute_difference_as_percent_of_the_mean_size": 67.8, "mean_absolute_difference_in_changes_between_members_as_percent_of_their_mean_size": null}}}, {"quantity": "the barrier, as the rise from the reactants to the highest of them, the top and the products, in eV", "methods_and_checks": ["Plane-wave PAW DFT. rev-vdW-DF2 made the structures and vibrations, from starts that learned potentials proposed, and r²SCAN+rVV10, optB88-vdW and RPBE are single points on those structures. optB88-vdW is close kin to rev-vdW-DF2, so their agreement shows little, and RPBE has no dispersion, so it binds large fragments too weakly. A star marks what is adsorbed. Each fragment is alone in its cell on a clean face, where a film that grows is crowded and rough. Energies are electronic, with no zero-point energy unless they say so. Against 15 barriers of small molecules on Ru, Rh, Ir and NiAl, derived from measurements (three are those of functionals that match molecular beams, one of them RPBE), the mean absolute error was 0.41 eV (46% of the mean size) in rev-vdW-DF2, 0.50 (55%) in r²SCAN+rVV10, 0.35 (39%) in optB88-vdW and 0.16 (18%) in RPBE. On average rev-vdW-DF2 put the 7 from the gas 0.56 eV (77%) too low, the 5 splittings on the surface 0.29 eV (31%) too low and the 3 recombinations 0.28 eV (22%) too high. In rev-vdW-DF2, 29 differences between them of over 0.2 eV (0.87 on average) were 58% off, and 86% had the right sign. So rev-vdW-DF2 missed our pass mark (0.2 eV and 25%, with differences under 50% off and 85% right in sign). RPBE met it. Trends between faces are barely tested. No measured case had a halogen, a precursor or a large ligand, or was on Mo or a silicide. In all 26 whole reactions that were checked against tabulated enthalpies (of metal halides, carbonyls and RuO₄), all four methods put the way from the gaseous precursor to the film too far uphill, by a mean 1.6 to 1.9 eV a molecule (47% to 57% of the mean size). Their spread doesn't show this error, and how it's shared among the steps is unknown."], "members": [{"member": "D0₂₃-ZrAl₃(110)", "note": "Zr(CH3O)(MeCp)2(CH3)* is taken as it lands from the gas, with no full bond from its Zr to the slab. A form with one may be much lower, and may be the one in which it lands on another face. ", "rev-vdW-DF2": 0.91, "r²SCAN+rVV10": 0.81, "optB88-vdW": 0.95, "RPBE": 0.73}, {"member": "ZrSi₂(021)", "note": "On the lowest proposed path DFT couldn't converge this step's saddle, so the barrier is only an estimate, which may be too high or too low. Zr(CH3O)(MeCp)2(CH3)* is taken as it lands from the gas, with no full bond from its Zr to the slab. A form with one may be much lower, and may be the one in which it lands on another face. ", "rev-vdW-DF2": 0.86, "r²SCAN+rVV10": 0.77, "optB88-vdW": 0.89, "RPBE": 1.21}], "agreement": {"margin": 0.05, "all methods but RPBE": {"on_each_member's_sign": {"agree": 2, "disagree": 0}, "on_each_pair's_order": {"agree": 0, "disagree": 0, "too_close_to_tell": 1}}, "all methods": {"on_each_member's_sign": {"agree": 2, "disagree": 0}, "on_each_pair's_order": {"agree": 0, "disagree": 1}}, "r²SCAN+rVV10 against rev-vdW-DF2": {"on_each_member's_sign": {"agree": 2, "disagree": 0}, "on_each_pair's_order": {"agree": 0, "disagree": 0, "too_close_to_tell": 1}, "mean_difference": -0.095, "mean_absolute_difference_as_percent_of_the_mean_size": 10.7, "mean_absolute_difference_in_changes_between_members_as_percent_of_their_mean_size": 20.0}, "optB88-vdW against rev-vdW-DF2": {"on_each_member's_sign": {"agree": 2, "disagree": 0}, "on_each_pair's_order": {"agree": 0, "disagree": 0, "too_close_to_tell": 1}, "mean_difference": 0.035, "mean_absolute_difference_as_percent_of_the_mean_size": 4.0, "mean_absolute_difference_in_changes_between_members_as_percent_of_their_mean_size": 20.0}, "RPBE against rev-vdW-DF2": {"on_each_member's_sign": {"agree": 2, "disagree": 0}, "on_each_pair's_order": {"agree": 0, "disagree": 0, "too_close_to_tell": 1}, "mean_difference": 0.085, "mean_absolute_difference_as_percent_of_the_mean_size": 29.9, "mean_absolute_difference_in_changes_between_members_as_percent_of_their_mean_size": 1060.0}}}]}